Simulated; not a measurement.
{"formula": "Sc3HfZr4", "space_group": "Pmn2_1", "property": "electric field gradients and quadrupole couplings", "method": {"name": "r²SCAN", "program": "dft", "known_error": "In our tests on 74 crystals, 83 quadrupole couplings of various elements lay typically 10% from the measured ones, and within 25% four times in five, though small ones can be far off."}, "notes": ["The gradients are for atoms at rest. Vzz is the tensor's principal value of largest size. A coupling is the size of eQVzz/h, for the isotope's tabulated quadrupole moment Q (Stone, IAEA, INDC(NDS)-0833, 2021). A site's number counts its element's sites in the structure's order.", "Spin–orbit coupling is left out, which can move the gradients at and beside Hf. In our tests it moved some heavy elements' by next to nothing, and Bi's in Bi₂Se₃ by over half."], "caution": "Some of these results are doubtful; see the notes after them.", "structure": {"cell": {"a": 10.202, "b": 6.576, "c": 5.635}, "sites": [["Sc", "2a", 0, 0.1246, 0], ["Sc", "4b", 0.2488, 0.1263, 0.3452], ["Hf", "2a", 0, 0.8646, 0.5037], ["Zr", "2a", 0, 0.378, 0.5062], ["Zr", "2a", 0, 0.624, 0.0122], ["Zr", "4b", 0.2501, 0.6207, 0.3402]], "relaxed_in": "r²SCAN", "starting_structure": "a calculated one from the Alexandria database"}, "values": {"sites": {"Sc1": {"Vzz_1e21_V_per_m2": 3.12, "asymmetry": 0.08, "Vzz_axis": "along a", "isotope": "45Sc", "quadrupole_coupling_size_MHz": 16.6, "highest_NQR_line_MHz": 3.55}, "Sc2": {"Vzz_1e21_V_per_m2": 2.4, "asymmetry": 0.34, "Vzz_axis": "at 41° to its shortest bond (to Zr)", "isotope": "45Sc", "quadrupole_coupling_size_MHz": 12.8, "highest_NQR_line_MHz": 2.71}, "Hf": {"Vzz_1e21_V_per_m2": 14.1, "asymmetry": 0.3, "isotope": "177Hf", "quadrupole_coupling_size_MHz": 1146, "highest_NQR_line_MHz": 243}, "Zr1": {"Vzz_1e21_V_per_m2": 6.31, "asymmetry": 0.62, "isotope": "91Zr", "quadrupole_coupling_size_MHz": 26.8, "highest_NQR_line_MHz": 7.56}, "Zr2": {"Vzz_1e21_V_per_m2": 6.11, "asymmetry": 0.62, "isotope": "91Zr", "quadrupole_coupling_size_MHz": 26.0, "highest_NQR_line_MHz": 7.33}, "Zr3": {"Vzz_1e21_V_per_m2": 4.49, "asymmetry": 0.43, "isotope": "91Zr", "quadrupole_coupling_size_MHz": 19.1, "highest_NQR_line_MHz": 5.54}}}, "ground_state": {"method": "r²SCAN", "program": "dft", "energy_above_hull_meV_per_atom": 33, "magnetic_order": "none"}, "notes_on_the_results": {"notes": ["At Hf, Zr1, Zr2 and Zr3, a coarser mesh of k-points may change the gradient by up to a quarter, or by 0.04 × 10²¹ V/m² where it is small."]}, "run_times": {"this_property": ["r²SCAN single point with electric field gradients, 2 runs (16 atoms): 27 s (240 k-points) and 53 s (480 k-points) on 16 vCPUs."]}}